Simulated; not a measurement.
{"formula": "EuB8O11(OH)4", "space_group": "P2_1", "property": "Mössbauer parameters", "of": {"nucleus": "151Eu"}, "method": {"name": "r²SCAN", "program": "dft", "known_error": "In our tests its isomer shifts missed 26 measured ones by 1.3 mm/s on average, of a range of 14."}, "notes": ["The parameters are for atoms at rest. Velocities are for the γ ray of 21.54 keV. The coupling is eQVzz, for the ground level's tabulated quadrupole moment Q of +903 mb (Stone, IAEA, INDC(NDS)-0833, 2021).", "The isomer shift is against EuF₃, from the density at the nucleus by a straight line that is fitted to the measured shifts of 26 sites. It spreads the shifts of Eu(II) about half as widely again as they are measured. For Eu(III) it has held only in oxides and a fluoride. Beside Cl and Br, r²SCAN left that ion partly divalent, and its shift 4 mm/s too low. We haven't compared this nucleus's calculated couplings with measured ones.", "Spin–orbit coupling is left out, which can move the gradients at and beside Eu. In our tests it moved some heavy elements' by next to nothing, and Bi's in Bi₂Se₃ by over half.", "The gradients are those of the magnetic state, whose order, uneven filling of the orbitals or slight distortion can give a site a gradient or an asymmetry that the structure's symmetry forbids.", "Where the asymmetry is near 1, the signs and Vzz's axis say little.", "The remaining notes are on the crystal's structure and ground state.", "r²SCAN can make the volume of a compound of divalent Eu 5% too small.", "r²SCAN puts europium's filled 4f states too high, so the real gap may be much wider than r²SCAN's.", "r²SCAN can choose the wrong magnetic order, or give one to a crystal that really has none."], "caution": "The crystal's structure or ground state is in some doubt; see the notes after the results.", "structure": {"cell": {"a": 7.615, "b": 8.199, "c": 9.896, "beta": 108.17}, "sites": [["Eu", "2a", 0.1207, 0.0081, 0.2816], ["H", "2a", 0.3148, 0.4658, 0.9015], ["H", "2a", 0.3879, 0.9906, 0.108], ["H", "2a", 0.3909, 0.9277, 0.5756], ["H", "2a", 0.3617, 0.4567, 0.1764], ["B", "2a", 0.0084, 0.6738, 0.4838], ["B", "2a", 0.0357, 0.6632, 0.022], ["B", "2a", 0.1047, 0.9147, 0.9078], ["B", "2a", 0.1073, 0.9139, 0.6479], ["B", "2a", 0.1173, 0.6151, 0.2811], ["B", "2a", 0.3992, 0.9129, 0.8522], ["B", "2a", 0.385, 0.5049, 0.7255], ["B", "2a", 0.3915, 0.5011, 0.4745], ["O", "2a", 0.0096, 0.7615, 0.6011], ["O", "2a", 0.0354, 0.9879, 0.7606], ["O", "2a", 0.0329, 0.7507, 0.9044], ["O", "2a", 0.0478, 0.0141, 0.0069], ["O", "2a", 0.0823, 0.0277, 0.5317], ["O", "2a", 0.0828, 0.7275, 0.3832], ["O", "2a", 0.1144, 0.7141, 0.1584], ["O", "2a", 0.2611, 0.4744, 0.7983], ["O", "2a", 0.3074, 0.9163, 0.9503], ["O", "2a", 0.3075, 0.8878, 0.7117], ["O", "2a", 0.2947, 0.5316, 0.3362], ["O", "2a", 0.3119, 0.5188, 0.5808], ["O", "2a", 0.4297, 0.947, 0.4905], ["O", "2a", 0.4292, 0.0223, 0.2103], ["O", "2a", 0.4131, 0.4373, 0.099]], "relaxed_in": "r²SCAN", "starting_structure": "a guess, made by putting other elements into another crystal's structure, and relaxing or resizing it with learned potentials"}, "values": {"sites": {"Eu": {"isomer_shift_mm_per_s": -15.5, "quadrupole_coupling_mm_per_s": 16.26, "Vzz_1e21_V_per_m2": 12.9, "asymmetry": 0.85, "Vzz_axis": "at 50° to its shortest bond (to O)"}}}, "ground_state": {"method": "r²SCAN", "program": "dft", "energy_above_hull_meV_per_atom": 0, "magnetic_order": "ferromagnetic", "kind_of_order_is_decided_in_this_method": false}, "notes_on_the_results": {"notes": ["No hyperfine field is given, since in our tests at Eu and Gd its contact part was 3 to 8 times the whole measured field.", "The remaining notes are on the crystal's structure and ground state.", "The magnetic order is undecided, since the lowest states are too close to rank with confidence."]}, "run_times": {"this_property": ["r²SCAN single point with electric field gradients (56 atoms, 72 k-points, spin-polarised): 3.8 min on 16 vCPUs (Intel Xeon)."]}}